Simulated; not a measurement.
{"formula": "Y8PtSe3S4", "space_group": "R-3m", "property": "electric field gradients and quadrupole couplings", "method": {"name": "r²SCAN", "program": "dft", "known_error": "In our tests on 74 crystals, 83 quadrupole couplings of various elements lay typically 10% from the measured ones, and within 25% four times in five, though small ones can be far off."}, "notes": ["The gradients are for atoms at rest. Vzz is the tensor's principal value of largest size. A coupling is the size of eQVzz/h, for the isotope's tabulated quadrupole moment Q (Stone, IAEA, INDC(NDS)-0833, 2021). A site's number counts its element's sites in the structure's order.", "Spin–orbit coupling is left out, which can move the gradients at and beside Pt. In our tests it moved some heavy elements' by next to nothing, and Bi's in Bi₂Se₃ by over half."], "caution": "Some of these results are doubtful; see the notes after them.", "values": {"sites": {"Y1": {"Vzz_1e21_V_per_m2": 0.21, "asymmetry": 0.0}, "Y2": {"Vzz_1e21_V_per_m2": -3.89, "asymmetry": 0.01}, "Pt": {"Vzz_1e21_V_per_m2": null}, "Se": {"Vzz_1e21_V_per_m2": -3.89, "asymmetry": 0.75}, "S1": {"Vzz_1e21_V_per_m2": -1.0, "asymmetry": 0.0, "Vzz_axis": "along c", "isotope": "33S", "quadrupole_coupling_size_MHz": 1.68, "highest_NQR_line_MHz": 0.841}, "S2": {"Vzz_1e21_V_per_m2": -1.87, "asymmetry": 0.22, "Vzz_axis": "at 87° to its shortest bond (to Y)", "isotope": "33S", "quadrupole_coupling_size_MHz": 3.15, "highest_NQR_line_MHz": 1.59}}}, "structure": {"cell": {"a": 8.021, "c": 19.618}, "sites": [["Y", "6c", 0, 0, 0.2433], ["Y", "18h", 0.1605, 0.8395, 0.0851], ["Pt", "3a", 0, 0, 0], ["Se", "9e", 0.5, 0, 0], ["S", "3b", 0, 0, 0.5], ["S", "9d", 0.5, 0, 0.5]], "relaxed_in": "r²SCAN", "starting_structure": "a calculated one from the Alexandria database"}, "ground_state": {"method": "r²SCAN", "program": "dft", "energy_above_hull_meV_per_atom": 15, "magnetic_order": "none"}, "notes_on_the_results": {"notes": ["In 10²¹ V/m², Vzz comes out as −2.09 (asymmetry 0.00) at Pt. That isn't given as a value, since it's what is left of large parts that cancel, on which our codes have disagreed.", "By Löwdin's projections, S1's p orbital along the axis of Vzz holds 1.61 electrons, and the two across it 1.59 each on average; S2's p orbital along the axis of Vzz holds 1.58 electrons, and the two across it 1.57 each on average. These counts move charge from anions to cations, so they compare only between sites with like neighbours, and to about 0.03 electron. In our tests an imbalance of under 0.2 electron followed the gradient poorly.", "At Y1, Y2 and Se, a coarser mesh of k-points may change the gradient by up to a quarter, or by 0.04 × 10²¹ V/m² where it is small."]}, "run_times": {"this_property": ["r²SCAN single point with electric field gradients (16 atoms, 8×8×8 k-mesh): 20 s on 16 vCPUs (Intel Xeon).", "r²SCAN single point with electric field gradients (16 atoms, 6×6×6 k-mesh): 26 s on 4 vCPUs (AMD EPYC).", "r²SCAN single point (16 atoms, 676 k-points): 22 s on 16 vCPUs (AMD EPYC).", "Together these used 13 vCPU-minutes."]}}